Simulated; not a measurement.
{"what": "The passage of one N₂ molecule from the gas through monolayer 1H-MoS₂ with one S vacancy in the upper face.", "series": ["Gases through monolayer 1H-MoS₂ with one S vacancy in the upper face (the gas changes)", "N₂ through openings in monolayer 1H-MoS₂ (the opening changes)", "N₂ through sheets with one chalcogen vacancy in the upper face (the sheet changes)"], "method": "Plane-wave PAW DFT in VASP 6.6.1, with Gaussian smearing of 0.01 eV, and a correction of the energy for the cell's dipole. Structures, and every value that names no other method, are from r²SCAN+rVV10 on Γ alone, at its own lattice constant. Structures, paths and vibrations are on quicker settings (450 eV, coarser grids and softer datasets), and the values under energies are single points at 500 eV. At each minimum and top the next lower total moment was tried too. So was the next higher, if the free guest and the empty sheet have that much, if moments were opposed, or if the gap for turning a spin was under 1.2 eV. Where a low-lying state had two or more unpaired electrons on separate atoms, one start with those opposed was tried as well. The values of HSE06+D3(BJ), rev-vdW-DF2, RPBE+D3(0) are single points at those structures, from r²SCAN+rVV10's lowest spin state and any of another total within 0.4 eV, and not their own minima or saddles. D3 is added by the library dftd3, with no three-body term. Each value under energies includes the change that r²SCAN+rVV10 gave on a shifted 2×2 k-mesh. The periodic cell is neutral, with one guest, and the sheet free-standing, with no substrate or field. Spin is collinear, with no spin–orbit coupling. Energies are static, with no zero-point or thermal terms, except where they say so.", "search": "The learned potential PET-MAD-S 1.6 proposed the structures. It relaxed the gas from 36 random places and turns within the sheet, each at a fixed height and within 2.0 Å of the defect's middle, and from ten above it. From 4 of the lowest of those in which the gas and the sheet stayed whole, it pulled the gas out to both sides, which gave no whole way through. For its well, r²SCAN+rVV10 also relaxed the gas from just over that middle, in two turns. Minima were relaxed in r²SCAN+rVV10 with every atom free and the cell fixed. No way was tried on which the gas comes out in pieces or changes atoms with the sheet, and reactions weren't searched for, so a lower route or minimum may exist.", "lab_check": "This kind missed four of its five marks against measurements, in r²SCAN+rVV10, one of them only for want of two rates. The barriers out of bilayer silica's cage for Ar, Kr and Xe are 1% under, 11% over and 22% over those that we infer from release temperatures on Ru (Zhong et al., Adv. Funct. Mater. 29, 1806583), so their rise from Ar to Xe is 57% too steep. Ten wells on graphene are 19% deeper in all than values scaled from graphite's, and neon's twice as deep. Three wells' heights are within 4%. Of twelve measured limits on rates through perfect sheets, ten are met, and for two we have no rate. We found no measured barrier for a known vacancy, boundary or hole, so those are unchecked.", "known_errors": "The search can miss a lower path or minimum. Eight random cases were searched again, harder and from another seed: seven gave the same within 2 meV, and one a top 16% higher. In cells 1.8 times as large, three cases on graphene and h-BN had tops and wells within 7%. The other functionals are at the main one's lattice constant, so part of their spread is strain. In graphene and h-BN, RPBE gains about 0.8 eV for each Å by which the sheet's bonds lengthen in all, which can be most of a low barrier, and rev-vdW-DF2 a third of that. On the chalcogenides that turns the relaxations' noise into up to 0.01 eV, or all of helium's well. ", "definitions": "Energies count from the free, relaxed gas and the empty sheet, unless they say otherwise. The path runs from above the sheet to below it. A height is that of the gas's centre of mass over the sheet's middle plane, as that lies about the opening. A well is a minimum in which the gas is whole, and none of its atoms lies within 1.2 times their covalent radii's sum of one of the sheet's. A minimum that fails that test counts as bonded, but for a noble gas's. The energy that is simply called the well's is that of the lowest before the path's first hump, or where the faces are alike, of any deeper one after its last, whose mirror image would come first. One within the opening is any between the first and last humps, and can lie outside the sheet. The contacts are the shortest, and the tightest for the atoms' covalent radii, and needn't be whole shells. An element's widening is the mean move, away from the gas and within the sheet's plane, of its atom that is nearest to the gas and any up to 0.3 Å further. A tilt is the angle of the molecule's axis from the upward normal.", "empty_sheet": {"cell": "Mo27S53", "lattice_constant_A": 3.176, "faces_are_alike": false, "widest_straight_channel_radius_to_the_nuclei_A": 1.77, "cell_moment_muB": 0, "gap_between_the_cells_levels_at_Γ_eV": {"r²SCAN+rVV10": 1.26, "HSE06+D3(BJ)": 1.72}, "about": "It was relaxed from the lowest form that an earlier search, in our DFT code, had found from starts near the plain cut. One whose atoms have hopped to other sites could be lower.", "largest_move_as_the_opening_relaxed_A": 0.1}, "free_gas": {"bonds_A": ["N–N 1.098"], "moment_muB": 0}, "outcome": "There is no barrier to give, as the learned potential found no way on which the gas came through whole and left the sheet's atoms in their places. DFT didn't test that. The search met a minimum in which the gas has bonded to the sheet, 0.17 eV over the free gas in r²SCAN+rVV10, which includes any change in the sheet's own form. The barrier to that wasn't calculated.", "energies": {"well_over_the_free_gas_eV": {"r²SCAN+rVV10": -0.147, "HSE06+D3(BJ)": -0.206, "rev-vdW-DF2": -0.139, "RPBE+D3(0)": -0.156}, "bonded_minimum_over_the_free_gas_eV": {"r²SCAN+rVV10": 0.167, "HSE06+D3(BJ)": 0.228, "rev-vdW-DF2": 0.291, "RPBE+D3(0)": 0.587}}, "agreement": {"well_over_the_free_gas": "The 4 functionals span 0.067 eV (46% of r²SCAN+rVV10's value), and agree on the sign."}, "well": {"height_A": 4.15, "from_the_axis_A": 0.33, "tilt_degrees": 69, "own_bonds_A": ["N–N 1.099"], "closest_contacts_A": ["N to S 3.61", "N to S 3.65", "N to S 3.71", "N to Mo 4.25", "N to S 3.77", "N to S 3.81"], "bader_charge_e": -0.02, "largest_move_of_a_sheet_atom_A": 0.0, "cell_moment_muB": 0, "gap_between_the_cells_levels_at_Γ_eV": {"r²SCAN+rVV10": 1.25, "HSE06+D3(BJ)": 1.72}}, "bonded_minimum": {"height_A": 1.9, "from_the_axis_A": 0.0, "tilt_degrees": 0, "own_bonds_A": ["N–N 1.198"], "closest_contacts_A": ["N to Mo 2.24", "N to Mo 2.24", "N to Mo 2.24"], "bader_charge_e": -0.71, "largest_move_of_a_sheet_atom_A": 0.07, "cell_moment_muB": {"r²SCAN+rVV10": 2.0, "HSE06+D3(BJ)": 2.0, "rev-vdW-DF2": 2.0, "RPBE+D3(0)": 2.0}, "gap_between_the_cells_levels_at_Γ_eV": {"r²SCAN+rVV10": 1.31, "HSE06+D3(BJ)": 1.97}}, "structures": {"about": "Cartesian positions in Å, from r²SCAN+rVV10, of the guest and then of 24 of the sheet's atoms about its way.", "cell": [[14.29, 8.25, 0.0], [-14.29, 8.25, 0.0], [0.0, 0.0, 17.0]], "empty": ["Mo 3.14 -1.81 -0.03", "Mo 1.53 0.89 -0.08", "S 3.08 0.00 1.52", "S 3.17 0.02 -1.60", "Mo -1.53 0.89 -0.08", "S 0.00 0.00 -1.66", "Mo -3.17 3.65 0.00", "S -1.54 2.67 1.52", "S -1.60 2.73 -1.60", "Mo 0.00 3.63 -0.03", "S 1.54 2.67 1.52", "S 1.60 2.73 -1.60", "Mo -1.58 -4.57 0.00", "Mo -3.14 -1.81 -0.03", "S -1.54 -2.67 1.52", "S -1.56 -2.75 -1.60", "Mo 1.58 -4.57 0.00", "Mo 0.00 -1.77 -0.08", "S 1.54 -2.67 1.52", "S 1.56 -2.75 -1.60", "S -4.72 -2.73 1.55", "Mo -4.74 0.92 0.00", "S -3.08 0.00 1.52", "S -3.17 0.02 -1.60"], "well": ["N -0.75 -0.38 4.26", "N 0.19 0.02 3.86", "Mo 3.14 -1.81 -0.04", "Mo 1.54 0.89 -0.08", "S 3.08 0.00 1.52", "S 3.17 0.02 -1.60", "Mo -1.53 0.89 -0.08", "S 0.00 0.00 -1.66", "Mo -3.17 3.65 0.01", "S -1.54 2.66 1.52", "S -1.60 2.73 -1.60", "Mo 0.00 3.63 -0.03", "S 1.54 2.67 1.52", "S 1.60 2.73 -1.60", "Mo -1.58 -4.57 0.00", "Mo -3.14 -1.81 -0.03", "S -1.54 -2.67 1.52", "S -1.57 -2.75 -1.60", "Mo 1.58 -4.57 0.00", "Mo 0.00 -1.77 -0.08", "S 1.54 -2.66 1.52", "S 1.57 -2.75 -1.60", "S -4.72 -2.73 1.55", "Mo -4.74 0.92 0.00", "S -3.08 0.00 1.52", "S -3.17 0.02 -1.60"], "bonded_minimum": ["N 0.00 0.00 2.45", "N 0.00 0.00 1.26", "Mo 3.16 -1.83 -0.01", "Mo 1.58 0.91 -0.05", "S 3.14 0.00 1.54", "S 3.18 0.00 -1.58", "Mo -1.58 0.91 -0.05", "S 0.00 0.00 -1.61", "Mo -3.17 3.66 0.00", "S -1.57 2.72 1.54", "S -1.59 2.75 -1.58", "Mo 0.00 3.65 -0.01", "S 1.57 2.72 1.54", "S 1.59 2.75 -1.58", "Mo -1.58 -4.58 0.00", "Mo -3.16 -1.83 -0.01", "S -1.57 -2.72 1.54", "S -1.59 -2.76 -1.58", "Mo 1.58 -4.58 0.00", "Mo 0.00 -1.82 -0.05", "S 1.57 -2.72 1.54", "S 1.59 -2.76 -1.58", "S -4.75 -2.74 1.56", "Mo -4.76 0.92 0.00", "S -3.14 0.00 1.54", "S -3.18 0.00 -1.58"]}, "run_times": ["r²SCAN+rVV10 relaxations of the perfect sheet's unit in VASP, at eight lattice constants (3 atoms): 1,317 s on 8 vCPUs (AMD EPYC).", "r²SCAN+rVV10 relaxation in VASP, with any trials of other spin states, 6 runs (80 to 82 atoms): 375 to 3,620 s each on 32 vCPUs (AMD EPYC).", "r²SCAN+rVV10 relaxation in VASP, with any trials of other spin states (2 atoms): 235 s on 8 vCPUs (AMD EPYC).", "a search for resting places and paths, by the learned potential PET-MAD-S 1.6 (82 atoms): 420 s on 8 vCPUs (Intel Xeon).", "single points in VASP, with any trials of other spin states, by r²SCAN+rVV10, rev-vdW-DF2, RPBE+D3(0), 3 runs (80 to 82 atoms): 3,101 to 12,154 s each on 16 vCPUs (AMD EPYC, Intel Xeon).", "single points in VASP, with any trials of other spin states, by r²SCAN+rVV10, HSE06+D3(BJ), 3 runs (80 to 82 atoms): 2,123 to 14,448 s each on 32 vCPUs (AMD EPYC, Intel Xeon).", "the guest's vibrations by finite differences, in r²SCAN+rVV10, in VASP (2 atoms): 489 s on 8 vCPUs (AMD EPYC).", "single points in VASP, with any trials of other spin states, by r²SCAN+rVV10, rev-vdW-DF2, RPBE+D3(0) (2 atoms): 296 s on 8 vCPUs (AMD EPYC).", "single points in VASP, with any trials of other spin states, by r²SCAN+rVV10, HSE06+D3(BJ) (2 atoms): 225 s on 8 vCPUs (AMD EPYC).", "single points in VASP, with any trials of other spin states, by r²SCAN+rVV10 (2 atoms): 56 s on 8 vCPUs (AMD EPYC)."]}